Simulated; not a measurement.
{"formula": "Ti2Co3Si", "space_group": "P6_3/mmc", "property": "surface energy and work function", "of": {"face": "(1 0 -1 2)", "termination": "Ti, with 2 Co at 0.35 Å, Ti at 0.67 Å and Co at 0.81 Å beneath it as cut"}, "method": {"name": "r²SCAN on a slab", "program": "dft"}, "notes": ["The cut breaks 34.1 Ti–Co (2.64 to 2.76 Å), 11.4 Co–Si (2.31 Å), 11.4 Ti–Ti (2.76 to 2.90 Å), 7.6 Co–Co (2.45 Å) and 7.6 Ti–Si (2.80 Å) bonds per nm², for the two new faces together.", "The slab is bare and stoichiometric. A learned potential (PET-OMat) chose its cut and starting positions, from which r²SCAN relaxed it.", "The remaining notes are on the crystal's structure and ground state.", "r²SCAN puts the magnetic metals Cr, Fe and Co too low in energy beside many of their compounds, so one that has been made can seem unstable, most of all where that element is among its competing phases."], "caution": "Some of these results are doubtful; see the notes after them.", "values": {"surface_energy_J_per_m2": null, "work_function_eV": null}, "structure": {"cell": {"a": 4.785, "c": 7.295}, "sites": [["Ti", "4f", "1/3", "2/3", 0.061], ["Co", "6h", 0.8291, 0.6582, 0.25], ["Si", "2a", 0, 0, 0]], "relaxed_in": "r²SCAN", "starting_structure": "a calculated one from the Open Quantum Materials Database", "slab": {"atoms": 48, "thickness_A": 11.0, "surface_cell": {"a": 4.78, "b": 11.04, "gamma": 90.0}}}, "ground_state": {"method": "r²SCAN", "program": "dft", "energy_above_hull_meV_per_atom": 94, "magnetic_order": "ferromagnetic", "kind_of_order_is_decided_in_this_method": false}, "notes_on_the_results": {"notes": ["Those differ slightly, which adds to the error of any difference between the runs, and can by itself fail a check.", "The slab, or the cell that it's set against, may not have kept the crystal's state of spins and orbitals. So its figures are unreliable, and none is given as a value.", "The remaining notes are on the crystal's structure and ground state.", "The magnetic order is undecided, since the lowest states are too close to rank with confidence. DFT often gives a metal weak moments that the real one lacks, so this one's may not be real."], "on_the_method": {"known_error": "None applies, since it gives no value."}}, "run_times": {"this_property": ["The learned potential PET-OMat, first guess at the structure, which DFT may not use (12 atoms): 10 s on 4 vCPUs (Intel Xeon).", "The learned potential PET-OMat, screening and relaxations of candidate slabs, 3 runs (at most 96 atoms): from 83 s (1 face) to 2.2 min (12 faces) on 16 vCPUs (AMD EPYC), summing to 5.4 min.", "r²SCAN relaxation in a fixed cell, 2 runs (spin-polarised, cell with vacuum): 65 s (24 atoms, 64 k-points, 6 steps) and 10 min (48 atoms, 32 k-points, 7 steps) on 16 vCPUs (Intel Xeon).", "r²SCAN single point, 9 runs (spin-polarised): from 36 s (12 atoms, 1,296 k-points) to 5.0 min (48 atoms, 60 k-points, cell with vacuum) on 16 vCPUs (Intel Xeon), summing to 23 min.", "r²SCAN relaxation in a fixed cell (36 atoms, 40 k-points, spin-polarised, cell with vacuum, 8 steps): 25 min on 16 vCPUs (Intel Xeon).", "Together these used 17 vCPU-hours.", "These runs were for 3 cuts of its faces together."]}}